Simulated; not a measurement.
{"formula": "Rb3Ce3ThSe8", "space_group": "R-3m", "property": "effective masses", "method": {"name": "r²SCAN+rVV10 without spin–orbit coupling or phonons, as the bare bands' conductivity masses, averaged over each edge's carriers at 300 K", "program": "The DFT code and BoltzTraP2 26.3.1"}, "notes": ["A carrier's mass is the harmonic mean over directions.", "The distance to the next band is the least at one k-point, among the states within 0.1 eV of the edge.", "The masses are averaged over magnetic domains.", "A density-of-states mass is that of one band with both spins which would hold as many carriers.", "The moments are held in their order, which a real crystal may have lost at 300 K. Another order, even of nearly the same energy, can halve or double a heavy mass.", "Values are capped at 50 mₑ. A heavier mass is only rough, and the interpolation's noise can make it far too light.", "In reality an actinide's 5f bands are much changed by spin–orbit coupling and by correlation, which are left out, so the figures for any edge that is made of them are only a rough guide.", "Coordinates of k are in the reciprocal axes of the conventional cell.", "The remaining notes are on the crystal's structure and ground state.", "r²SCAN leaves the 4f electron of trivalent Ce at the Fermi level, which can make an insulator a metal. A partly filled 4f shell has several states in r²SCAN, and a calculation can end in one that is up to 0.1 eV per atom above the lowest.", "r²SCAN+rVV10 can choose the wrong magnetic order, or give one to a crystal that really has none."], "caution": "Some of these results are doubtful; see the notes after them.", "values": {"electron_mass_mₑ": 17, "electron_masses_by_direction_mₑ": {"in the ab plane": 12, "along c": "over 50"}, "electron_density_of_states_mass_mₑ": 12, "effective_density_of_conduction_states_at_300_K_per_cm3": 1.1e+21, "conduction_bottom_at": "zone-boundary point k = (0.5, 0, 0.5)", "distance_to_the_next_conduction_band_of_its_spin_eV": 0.0, "distance_to_the_conduction_bottom_of_the_other_spin_eV": 0.04, "hole_mass_mₑ": "over 50", "hole_masses_by_direction_mₑ": {"in the ab plane": "over 50", "along c": "over 50"}, "hole_density_of_states_mass_mₑ": 20, "effective_density_of_valence_states_at_300_K_per_cm3": 2.3e+21, "valence_top_at": "zone-boundary point k = (0, 0.5, 1)", "distance_to_the_next_valence_band_of_its_spin_eV": 0.0, "distance_to_the_valence_top_of_the_other_spin_eV": 0.02}, "structure": {"cell": {"a": 8.718, "c": 23.907}, "sites": [["Rb", "9d", 0.5, 0, 0.5], ["Ce", "9e", 0.5, 0, 0], ["Th", "3a", 0, 0, 0], ["Se", "6c", 0, 0, 0.2662], ["Se", "18h", 0.1631, 0.8369, 0.0659]], "relaxed_in": "r²SCAN+rVV10", "starting_structure": "a calculated one from the Alexandria database"}, "ground_state": {"method": "r²SCAN+rVV10", "program": "dft", "energy_above_hull_meV_per_atom": 22, "magnetic_order": "ferrimagnetic", "kind_of_order_is_decided_in_this_method": false}, "notes_on_the_results": {"notes": ["Electrons, whose edge lies at the zone-boundary point k = (0.5, 0, 0.5): 11.9 mₑ in the ab plane and 150 along c, with a harmonic mean of 17.2. Their density-of-states mass, that of one band with both spins which would hold as many carriers as all their valleys do, is 12.2 mₑ. At the edge's own wavevector, the next band of its spin lies 0.03 eV higher. Among the states within 0.1 eV of the edge, that vertical distance falls to zero. The other spin's edge lies about 0.04 eV higher.", "The valence band comes within 0.02 eV of its top at the zone-boundary point k = (0.5, 0, 0.5) too.", "Holes, whose edge lies at the zone-boundary point k = (0, 0.5, 1): 91 mₑ in the ab plane and 4600 along c, with a harmonic mean of 140. Their band comes within 0.02 eV of that edge at the zone-boundary point k = (0.5, 0, 0.5), where the gap counts as direct. Their density-of-states mass, that of one band with both spins which would hold as many carriers as all their valleys do, is 20.1 mₑ. At the edge's own wavevector, the next band of its spin lies 0.06 eV lower. Among the states within 0.1 eV of the edge, that vertical distance falls to zero. The other spin's edge lies about 0.02 eV lower.", "HSE06 puts the conduction bottom at Γ, so the electrons' masses may differ from these.", "HSE06 puts the valence top at Γ, so the holes' masses may differ from these.", "The gap of these bands, 0.97 eV, is well under HSE06's, 3.02, so their edges may be other states than the real ones, or have other shapes.", "The conduction band may be cerium's 4f, which r²SCAN misplaces.", "A check of the slopes at some points suggests that the interpolation makes the electrons about 8% too heavy.", "The remaining notes are on the crystal's structure and ground state.", "The magnetic order is undecided, since the lowest states are too close to rank with confidence.", "Beside the open 4f shell of trivalent Ce, the gap in r²SCAN+rVV10 usually opens at the 4f levels, and one of this size was typically a third of HSE06's in our tests."], "on_the_method": {"known_error": "We have no test on magnets or on bands as narrow as its electrons' and holes', whose masses depend strongly on the functional, and whose real carriers often hop as small polarons."}}, "run_times": {"this_property": ["r²SCAN+rVV10 single point with band energies, 6 runs (15 atoms, 108 k-points, spin-polarised): from 3.6 min (bands at 33 k-points) to 12 min (bands at 320 k-points) on 16 vCPUs, summing to 38 min.", "BoltzTraP2, band interpolation and Boltzmann transport (15 atoms, 18 bands, 474 irreducible k-points): 7 s on 4 vCPUs (Intel Xeon).", "Together these used 10 vCPU-hours."]}}